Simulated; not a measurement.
{"formula": "Na2SrGeS4", "space_group": "R3c", "property": "the gap in a hybrid whose share of exact exchange follows the crystal's screening", "method": {"name": "a dielectric-dependent hybrid, starting from the crystal as relaxed in r²SCAN", "program": "dft", "run_in": "DD-r²SCANH with spin–orbit coupling", "in_general": "DD-r²SCANH is r²SCAN with a share 1/ε∞ of exact exchange at every range. Elements beyond Ni bring spin–orbit coupling, except beside some lanthanides. Zero-point motion, narrowing wide gaps by up to 1 eV, is omitted. Allowing for both, over 39 solids (Riemelmoser et al., 2026, Nat. Commun. 17, 8323) its mean error was 0.1 eV for gaps under 4.5 eV and 0.4 above. HSE06 rivals it only below 2 eV. The DFT code gives the permittivity and the levels, and our own scripts find the band edges among them.", "caveats": ["This hybrid has no fitted number, but its authors chose r²SCAN as its base by agreement with measured band gaps, and this crystal may have been among those compared."]}, "notes": ["The DFT code calculated the crystal as relaxed in r²SCAN, with no atom moved, in the dielectric-dependent hybrid DD-r²SCANH, which here is r²SCAN with 24.6% exact exchange at every range."], "structure": {"cell": {"a": 23.673, "c": 6.948}, "sites": [["Na", "18b", 0.0064, 0.4648, 0], ["Na", "18b", 0.0673, 0.358, 0.8134], ["Sr", "18b", 0.145, 0.0103, 0.2739], ["Ge", "18b", -0.0003, 0.191, 0.7778], ["S", "18b", 0.002, 0.2532, 0.5322], ["S", "18b", 0.0082, 0.1064, 0.6821], ["S", "18b", 0.0741, 0.2534, 0.9915], ["S", "18b", 0.1852, 0.4258, 0.6112]], "relaxed_in": "r²SCAN", "starting_structure": "a measured one from the Crystallography Open Database"}, "values": {"band_gap_by_DD-r²SCANH_in_eV": 4.77, "excess_of_the_least_direct_gap_over_the_band_gap_by_DD-r²SCANH_in_eV": 0, "electronic_permittivity_by_r²SCAN": 4.07}, "notes_on_the_results": {"notes": ["That share is the inverse of the electronic permittivity, which by perturbation theory in r²SCAN is 4.07, the mean of the principal values 4.00, 4.00 and 4.21.", "Band gap in DD-r²SCANH, with spin–orbit coupling: 4.77 eV, direct, at Γ. Without the coupling the band gap is 4.78 eV."]}, "run_times": {"this_calculation": ["r²SCAN DFPT permittivity and Born charges with their ground state (48 atoms, 8 k-points, further k-points of its own for the field's response): 3.1 min on 16 vCPUs (Intel Xeon).", "r²SCAN-based global hybrid single point with band energies (48 atoms, 5 k-points, bands at 5 k-points): 4.2 min on 32 vCPUs (AMD EPYC).", "r²SCAN+SOC single point with band energies (48 atoms, 7 k-points, with a search for the band edges over many further k-points): 4.4 min on 16 vCPUs (Intel Xeon).", "r²SCAN-based global hybrid+SOC single point (48 atoms, 5 k-points): 17 min on 32 vCPUs (AMD EPYC).", "Together these used 13 vCPU-hours."]}}